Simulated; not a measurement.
{"formula": "YBiO4", "space_group": "P2/c", "property": "doping limits", "method": {"name": "r²SCAN supercells of the charged native defects, at one k-point, corrected for their size, and set against HSE06's band edges", "program": "VASP 6.6.1, with our DFT code for the band edges and the permittivity, and pydefect 0.10.1 for the correction", "known_error": "Where two crystals' limits differed by 0.75 eV or more, the one with the lower value had reached the higher measured carrier density in 26 of 26 p-type pairs, mostly against three oxides, and 36 of 47 n-type ones, and in wide gaps the limits can be too hopeful by 0.7 eV or more."}, "notes": ["The limits are from vacancies of Y, Bi and O; interstitial Y, Bi and O; the antisites O on Y, O on Bi, Y on O, Bi on O, Bi on Y and Y on Bi. Net charges are in brackets, with any spin. With its electrons paired, each is taken at its usual charges, or, if it has none, at growing charges of both signs, up to one that is too great for it, and beyond 4 only as far as its ions' full charges lead. Unpaired electrons are tried where one of those states has a level for them. A listed state needn't be the defect's stable one anywhere in the gap, and at a high charge may include carriers that the host traps beside it. The supercell has 72 atoms, and its images lie 9.6 Å apart. There, at one mean-value k-point, away from Γ, VASP relaxed 109 defect structures with PBEsol, and then, with r²SCAN, each defect's best at each charge that it held. A relaxation stops, often at its first step in the second functional, once it is predicted to gain under 4 meV more in the first or 8 meV in the second, and that gain is counted. One that runs out of steps may have up to 50 meV left. The size correction (after Kumagai and Oba) uses a static permittivity of 18 to 32 by axis.", "A limit is the Fermi level at which the first of these native defects costs nothing, and says nothing of whether a dopant dissolves or is shallow.", "The remaining notes are on the crystal's structure and ground state.", "The gap in r²SCAN is typically 20 to 30% too narrow, by our tests."], "values": {"host_band_gap_eV": 2.16, "p_type_limit_above_valence_band_eV": 1.23, "n_type_limit_below_conduction_band_eV": -0.18, "growth_for_these_limits": "the one that needs the least gas"}, "structure": {"cell": {"a": 5.251, "b": 5.509, "c": 5.469, "beta": 94.39}, "sites": [["Y", "2e", 0, 0.2341, 0.25], ["Bi", "2f", 0.5, 0.7147, 0.25], ["O", "4g", 0.2442, 0.0593, 0.5709], ["O", "4g", 0.2529, 0.4508, 0.9779]], "relaxed_in": "r²SCAN", "starting_structure": "a calculated one, made by putting other elements into a structure from the Materials Project or the Crystallography Open Database and relaxing it with the learned potential PET-OMat"}, "ground_state": {"method": "r²SCAN", "program": "our DFT code", "energy_above_hull_meV_per_atom": 0, "magnetic_order": "none"}, "notes_on_the_results": {"notes": ["Aligned by the mean electrostatic potential, HSE06's valence-band top lies 0.81 eV below r²SCAN's, and its conduction-band bottom 0.22 eV above r²SCAN's, whose gap is 1.12 eV with the supercell's settings. These values leave out spin–orbit coupling, which widens the ground state's gap by 0.03 eV. The chemical potentials are bounded by the crystal's competing phases, calculated in our DFT code with r²SCAN at 0 K, and by O₂ at 1000 K and 1 bar, with free energies from CODATA and the NIST-JANAF tables. Any lower form of its own formula is ignored.", "p-type limit: 1.23 eV, counted from the valence-band top into the gap. With the Fermi level there, Bi on Y (2+) costs nothing. This is with chemical potentials, counted from the elements at 0 K, of −9.66 eV for Y, −3.06 eV for Bi and −0.13 eV for O, in equilibrium with solid Y₃BiO₇ (structure by analogy) and solid Bi₄O₇ from the Materials Project. By these energies the crystal can't form from O₂ at 1000 K and 1 bar (−1.10 eV for O), so the growth that needs the least of that gas is taken, whether or not it is the best. For p-type doping it is usually the worst. The limit depends on how stable solid Y₃BiO₇ really is, for which only a predicted structure was used.", "In that growth, with the Fermi level at the valence-band top, the formation energies, in the order in which the donors would pin it, are −2.45 eV for Bi on Y (2+), −2.18 eV for the O vacancy (2+), −1.05 eV for Bi on Y (+, spin 1/2), −4.44 eV for Bi on O (7+), −3.07 eV for interstitial Bi (5+), −1.74 eV for interstitial Bi (4+, spin 1/2), −1.52 eV for interstitial Y (4+, spin 1/2), −1.89 eV for Bi on O (5+), −0.37 eV for the O vacancy (+, spin 1/2), −1.07 eV for interstitial Y (3+), −2.13 eV for Y on O (6+, spin 1/2), −1.72 eV for Y on O (5+), −0.71 eV for Y on O (4+, spin 1/2), −0.69 eV for Bi on O (4+, spin 1/2), −0.44 eV for interstitial Bi (3+), 0.40 eV for Y on O (3+), 0.57 eV for Bi on O (3+), 2.33 eV for Y on O (2+, spin 1/2), 2.46 eV for Bi on O (2+, spin 1/2), 4.19 eV for Bi on O (+), 4.35 eV for O on Y (+), 4.76 eV for Y on O (+) and 5.09 eV for O on Bi (+, spin 2). For O on Bi (3+) there is only a rough estimate from PBEsol, by which it would pin the Fermi level later. Bi on Y (2+) has 8 O at 2.20 to 2.36 Å, where Y had 8 O at 2.30 to 2.47 Å.", "n-type limit: −0.18 eV, counted from the conduction-band bottom into the gap, and so inside the band. Only with the Fermi level there would Y on Bi (2−) cost nothing. By HSE06's edges that is too near the edge to tell whether n-type doping is hindered. This is in the same growth. The limit depends on how stable solid Y₃BiO₇ really is, for which only a predicted structure was used.", "In that growth, with the Fermi level at the conduction-band bottom, the formation energies, in the order in which the acceptors would pin it, are 0.36 eV for Y on Bi (2−), 4.41 eV for the Bi vacancy (5−), 4.73 eV for O on Y (5−, spin 1), 6.93 eV for O on Bi (7−), 3.38 eV for the Y vacancy (3−), 4.77 eV for the Bi vacancy (4−, spin 1/2), 2.40 eV for interstitial O (2−), 6.07 eV for O on Bi (5−), 4.01 eV for O on Bi (3−), 5.55 eV for O on Bi (4−, spin 1/2), 1.40 eV for Y on Bi (−, spin 1/2), 4.86 eV for O on Y (3−), 3.78 eV for O on Bi (2−, spin 1/2), 4.10 eV for O on Y (2−, spin 1/2), 4.15 eV for the Y vacancy (2−, spin 1/2), 6.69 eV for Bi on O (3−), 6.84 eV for Y on O (3−), 2.40 eV for interstitial O (−, spin 1/2), 6.72 eV for Bi on O (2−, spin 1/2), 4.21 eV for O on Y (−), 4.33 eV for O on Bi (−), 5.93 eV for Y on O (−) and 6.79 eV for Bi on O (−). Where a defect costs more at a greater charge, by these energies it never takes that charge with the Fermi level in the gap. For a lower form of Y on O (3−) there is only a rough estimate from PBEsol, by which it would pin the Fermi level later. Y on Bi (2−) has 6 O at 2.17 to 2.51 Å, where Bi had 6 O at 2.03 to 2.39 Å.", "O on Y (3+), O on Y (2+) and O on Bi (2+) are left out, since each doesn't hold that charge here, and takes electrons from the valence band or from distant atoms. O on Y (4−), O on Bi (6−) and Y on O (2−) are left out, since each doesn't hold that charge here, and gives electrons to the conduction band or to distant atoms. Whether a defect holds a charge was tested only in PBEsol or r²SCAN, so a state that is left out might be held with the Fermi level between r²SCAN's band edge and HSE06's. The n-type limit lies beyond r²SCAN's own band edge, so such a state could pin the Fermi level sooner. A hole or an electron in a wide orbital that is made of a band's own states is taken to move with that band's edge from r²SCAN to HSE06. The formation energies above include that change, which is 0.45 eV for Y on O (+)."]}, "run_times": {"this_property": ["Our DFT code, r²SCAN single point (12 atoms, 60 k-points): 5 s on 4 vCPUs (Intel Xeon 6975P-C).", "Our DFT code, HSE06 single point with band energies (12 atoms, 90 k-points, bands at 1 k-point): 70 s on 16 vCPUs (AMD EPYC).", "Our DFT code, r²SCAN single point with band energies (12 atoms, 126 k-points, bands at 4 k-points): 10 s on 4 vCPUs (AMD EPYC).", "Our DFT code, r²SCAN DFPT Γ-point phonons, permittivity and Born charges with their ground state (12 atoms, 150 k-points, further k-points of its own for the field's response): 2.1 min on 16 vCPUs (AMD EPYC).", "pydefect, finite-size charge corrections, 158 runs: 2 to 4 s each on 4 vCPUs, summing to 7.4 min.", "Its runs, timed or not, include those on the perfect crystal, and any on an element, but not those behind its hull of competing phases."]}}